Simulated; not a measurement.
{"formula": "Pb2FePaO8", "space_group": "Cmmm", "property": "band gap", "method": {"name": "HSE06, without phonons or spin–orbit coupling", "program": "dft", "known_error": "In our tests on 44 magnetic insulators of 3d metals, HSE06 missed the measured gap, mostly an edge of absorption, by 0.7 eV on average, and was usually too wide."}, "notes": ["Whether the gap is direct is judged in the zone of the magnetic cell, which is twice as large as the crystal's primitive cell and folds its bands.", "HSE06 with spin–orbit coupling isn't set up here for magnets.", "Spin–orbit coupling, which is left out, may change this gap.", "The remaining notes are on the crystal's structure and ground state.", "Few compounds of Pa have been made, so a missing competing phase is likelier than usual.", "r²SCAN can choose the wrong magnetic order, or give one to a crystal that really has none."], "structure": {"cell": {"a": 6.982, "b": 7.042, "c": 6.624}, "sites": [["Pb", "4k", 0, 0, 0.237], ["Fe", "2b", 0.5, 0, 0], ["Pa", "2c", 0.5, 0, 0.5], ["O", "4i", 0, 0.2109, 0], ["O", "4j", 0, 0.1898, 0.5], ["O", "8o", 0.3134, 0, 0.2385]], "relaxed_in": "r²SCAN", "starting_structure": "a calculated one from the Alexandria database"}, "values": {"band_gap_eV": 2.15, "gap_type": "indirect", "least_direct_gap_eV": 2.47, "band_gap_with_spin_orbit_eV": null}, "ground_state": {"method": "r²SCAN", "program": "dft", "energy_above_hull_meV_per_atom": 81, "band_gap_eV": 0.97, "band_gap_with_spin_orbit_eV": 0.97, "magnetic_order": "antiferromagnetic"}, "run_times": {"this_property": ["HSE06 single point with band energies (24 atoms, 30 k-points, bands at 4 k-points, spin-polarised): 3.7 min on 16 vCPUs (AMD EPYC)."]}}